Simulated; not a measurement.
{"formula": "HfO2", "space_group": "Pca2_1", "property": "a dopant's or impurity's charge states, levels and formation energy", "of": {"defect": "Si on O's site", "site": ["O", "4a", 0.1329, 0.4299, 0.3604]}, "series": ["Guests on O's site in HfO2 (Pca2_1)", "Si on O's site in different crystals"], "results": {"r²SCAN": {"method": {"name": "r²SCAN supercell at one k-point, searched from several starting structures in PBEsol, corrected for its size, and set against HSE06's band edges, with the energies of the states that are stable or nearly so from a larger supercell of 192 atoms", "program": "VASP 6.6.1 for the supercells and the alignment of the band edges, and our DFT code for the host's permittivities, gap in HSE06 and competing phases, with our own scripts for the search, the relaxations and the size correction", "known_error": "As it's run here, against 16 measured levels of s and p elements on a site (12 in Si or Ge), this method was 0.09 eV off on average, or 7% of the gap (34% at worst), where guessing mid-gap is 31% off. That passed our mark. It gave no value for 2 more. The tests of the method as it's run here weren't blind: the calculation, and our rules for which values count, were refined after results on those cases had been seen, though nothing was fitted to them. Formation energies were checked only for 8 interstitial 3d metals in Si, and were 0.43 eV (16%) from measured ones on average, and mostly too low.", "formation_energies": "They are VASP's, all lowered by 0.19 eV, which is our DFT code's difference from it on single points at a charge of +6, each with its own elements. That is because VASP's PAW files here are lighter."}, "values": {"host_band_gap_in_HSE06_eV": 6.08, "stable_charges": [6, 2, 1, 0, -2], "further_charges_may_be_stable": true, "transition_levels": [{"charges": "+6/+2", "above_valence_band_eV": 3.36, "below_conduction_band_eV": 2.72}, {"charges": "+2/+1", "above_valence_band_eV": 3.91, "below_conduction_band_eV": 2.17}, {"charges": "+1/0", "above_valence_band_eV": 3.92, "below_conduction_band_eV": 2.16}, {"charges": "0/-2", "above_valence_band_eV": 4.59, "below_conduction_band_eV": 1.49}], "formation_energy_with_fermi_level_at_valence_band_top_eV": {"+6": -15.27, "+5": -11.65, "+4": -8.54, "+3": -4.87, "+2": -1.82, "+1": 2.09, "0": 6.01, "-1": 10.65, "-2": 15.19}, "formation_energy_with_fermi_level_in_mid_gap_eV": 2.98, "growth_for_these_energies": {"favours_the_defect": "most", "chemical_potentials_from_elements_at_0_K_eV": {"Si": 0.0, "O": -4.82}, "in_equilibrium_with": ["elemental Si", "solid HfSi from the Materials Project"]}, "unpaired_electrons": {"+6": 0, "+2": 0, "+1": 1, "0": 0, "-2": 0}, "capture_of_a_carrier": {"charge_before": 2, "captures": "hole", "zero_phonon_line_eV": 3.05, "relaxation_energy_eV": 0.98, "mean_phonon_energy_meV": 62, "huang_rhys_factor": null, "classical_barrier_to_nonradiative_capture_eV": 1.08, "emission_peak_if_radiative_eV": 2.06, "emission_width_at_300_K_eV": 0.64}}, "bader_charges": {"method": "Bader's partition of r²SCAN's density in our DFT code, on VASP's structures and spins, in units of e. They are usually much smaller than formal charges.", "by_the_cell's_charge": {"+6": {"guest": 3.32, "atom_that_it_replaces": -1.36, "nearest_neighbours": [{"element": "O", "count": 6, "mean_charge": -1.49, "in_the_perfect_crystal": -1.37}]}, "+2": {"guest": 0.71, "atom_that_it_replaces": -1.36, "nearest_neighbours": [{"element": "O", "count": 2, "mean_charge": -1.52, "in_the_perfect_crystal": -1.37}]}, "+1": {"guest": 0.33, "atom_that_it_replaces": -1.36, "nearest_neighbours": [{"element": "O", "count": 2, "mean_charge": -1.49, "in_the_perfect_crystal": -1.37}]}, "0": {"guest": -0.3, "atom_that_it_replaces": -1.36, "nearest_neighbours": [{"element": "O", "count": 1, "mean_charge": -1.52, "in_the_perfect_crystal": -1.38}]}, "−2": {"guest": -1.25, "atom_that_it_replaces": -1.36, "nearest_neighbours": [{"element": "Hf", "count": 5, "mean_charge": 2.49, "in_the_perfect_crystal": 2.74}, {"element": "O", "count": 5, "mean_charge": -1.37, "in_the_perfect_crystal": -1.37}]}}}, "second_code": {"method": "Our DFT code repeated the stable states in r²SCAN as single points on VASP's structures and spins, with its own PAW files and its own energies of the elements. It then searched each for a lower electronic state, with the spin free and the atoms held. The structures, the band edges, any change in a larger supercell and any hydrogen-like estimate are taken from the first calculation, so those aren't checked.", "levels_above_valence_band": {"(+6/+2)": {"VASP_eV": 3.36, "dft_eV": 3.36, "difference_as_percent_of_the_gap": 0.0}, "(+2/+1)": {"VASP_eV": 3.91, "dft_eV": 3.93, "difference_as_percent_of_the_gap": 0.3}, "(+1/0)": {"VASP_eV": 3.92, "dft_eV": 3.93, "difference_as_percent_of_the_gap": 0.1}, "(0/−2)": {"VASP_eV": 4.59, "dft_eV": 4.59, "difference_as_percent_of_the_gap": 0.1}}, "formation_energy_from_the_elements_in_mid_gap": {"VASP_eV": 7.98, "dft_eV": 7.8, "difference_as_percent": -2.3}, "search_by_charge": {"+6": "It found no state more than 0.05 eV lower.", "+2": "It found no state more than 0.05 eV lower.", "+1": "It found no state more than 0.05 eV lower.", "0": "It found no state more than 0.05 eV lower.", "−2": "It found no state more than 0.05 eV lower."}}, "g0w0": {"method": "Our DFT code ran G₀W₀ from r²SCAN, without spin–orbit coupling, on the host's own cell, with a k-mesh of 3×3×3, and on the defect's closed shells, with the supercell's 96 sites and one k-point. A closed shell's quasiparticle gives the level with the atoms held, and our own code corrects that for the cell's size, taking its charge as a point. VASP's energy of the relaxation that follows is added where an electron leaves, and subtracted where one arrives. A level that takes several electrons at once is the mean of its steps. These levels weren't converged in the cell's size or checked against measurements, and a d or f level can depend strongly on the functional from which G₀W₀ starts.", "host's_gap_eV": 6.45, "levels": {"(+6/+2)": {"r²SCAN's_level_as_percent_of_HSE06's_gap": 55, "G₀W₀'s_level_above_its_valence_band_eV": 3.54, "as_percent_of_its_gap": 55, "steps": [{"from_charge": 6, "to_charge": 5, "G₀W₀'s_level_with_the_atoms_held_eV": 5.16, "change_in_a_larger_supercell_eV": -0.31}, {"from_charge": 4, "to_charge": 5, "G₀W₀'s_level_with_the_atoms_held_eV": 0.69, "r²SCAN's_relaxation_energy_eV": 2.7, "change_in_a_larger_supercell_eV": -0.24}, {"from_charge": 4, "to_charge": 3, "G₀W₀'s_level_with_the_atoms_held_eV": 5.06, "r²SCAN's_relaxation_energy_eV": 0.87, "change_in_a_larger_supercell_eV": -0.21}, {"from_charge": 2, "to_charge": 3, "G₀W₀'s_level_with_the_atoms_held_eV": 2.22, "r²SCAN's_relaxation_energy_eV": 0.98, "change_in_a_larger_supercell_eV": -0.07}]}, "(+2/+1)": {"r²SCAN's_level_as_percent_of_HSE06's_gap": 64, "G₀W₀'s_level_above_its_valence_band_eV": 4.19, "as_percent_of_its_gap": 65, "steps": [{"from_charge": 2, "to_charge": 1, "G₀W₀'s_level_with_the_atoms_held_eV": 5.07, "r²SCAN's_relaxation_energy_eV": 0.87, "change_in_a_larger_supercell_eV": -0.01}]}, "(+1/0)": {"r²SCAN's_level_as_percent_of_HSE06's_gap": 64, "G₀W₀'s_level_above_its_valence_band_eV": 4.07, "as_percent_of_its_gap": 63, "steps": [{"from_charge": 0, "to_charge": 1, "G₀W₀'s_level_with_the_atoms_held_eV": 2.97, "r²SCAN's_relaxation_energy_eV": 1.11, "change_in_a_larger_supercell_eV": -0.01}]}, "(0/−2)": {"r²SCAN's_level_as_percent_of_HSE06's_gap": 75, "G₀W₀'s_level_above_its_valence_band_eV": 4.81, "as_percent_of_its_gap": 75, "steps": [{"from_charge": 0, "to_charge": -1, "G₀W₀'s_level_with_the_atoms_held_eV": 6.0, "r²SCAN's_relaxation_energy_eV": 1.06}, {"from_charge": -2, "to_charge": -1, "G₀W₀'s_level_with_the_atoms_held_eV": 3.8, "r²SCAN's_relaxation_energy_eV": 0.89}]}}}}, "HSE06": {"method": {"name": "HSE06 supercell at one k-point, with the atoms relaxed from where r²SCAN left them after a search in PBEsol, and corrected for its size, with r²SCAN's changes of energy in a larger supercell of 192 atoms", "program": "Our DFT code, after the semilocal runs in VASP 6.6.1, with our own scripts for the search, the relaxations and the size correction", "known_error": "As it's run here, against 18 measured levels of s and p elements on a site (13 in Si or Ge), this method was 0.08 eV off on average, or 9% of the gap (36% at worst), and mostly too high, where guessing mid-gap is 32% off. That passed our mark. The tests of the method as it's run here weren't blind: the calculation, and our rules for which values count, were refined after results on those cases had been seen, though nothing was fitted to them."}, "values": {"host_band_gap_eV": 6.09, "stable_charges": [6, 2, 0, -2], "further_charges_may_be_stable": true, "transition_levels": [{"charges": "+6/+2", "above_valence_band_eV": 3.47, "below_conduction_band_eV": 2.62}, {"charges": "+2/0", "above_valence_band_eV": 4.02, "below_conduction_band_eV": 2.07}, {"charges": "0/-2", "above_valence_band_eV": 4.7, "below_conduction_band_eV": 1.39}]}}, "DD-RSH-CAM": {"method": {"name": "DD-RSH-CAM supercell at one k-point, with the atoms relaxed from where r²SCAN left them after a search in PBEsol, and corrected for its size, with r²SCAN's changes of energy in a larger supercell of 192 atoms", "program": "Our DFT code, after the semilocal runs in VASP 6.6.1, with our own scripts for the search, the relaxations and the size correction", "known_error": "As it's run here, against 16 measured levels of s and p elements on a site (13 in Si or Ge), this method was 0.10 eV off on average, or 10% of the gap (42% at worst), and mostly too high, where guessing mid-gap is 31% off. That passed our mark. It gave no value for 2 more. The tests of the method as it's run here weren't blind: the calculation, and our rules for which values count, were refined after results on those cases had been seen, though nothing was fitted to them."}, "values": {"host_band_gap_eV": 7.12, "stable_charges": [6, 2, 0, -2], "further_charges_may_be_stable": true, "transition_levels": [{"charges": "+6/+2", "above_valence_band_eV": 4.23, "below_conduction_band_eV": 2.9}, {"charges": "+2/0", "above_valence_band_eV": 4.75, "below_conduction_band_eV": 2.37}, {"charges": "0/-2", "above_valence_band_eV": 5.37}]}}}, "formation_energy_from_the_elements_in_mid_gap": {"about": "The guest comes from its element at 0 K, and any atom that it replaces returns to its own, so no compound limits their chemical potentials. The Fermi level is in the middle of HSE06's gap, and each method has its own lowest charge there. The elements have r²SCAN's structures and magnetic orders in each method, but for weak moments and moves worth under 0.05 eV, and any change that r²SCAN found in a larger supercell is added in each. Unless it's noted otherwise, the r²SCAN and rev-vdW-DF2 values are VASP's, shifted by our DFT code's difference from it on single points in r²SCAN. The HSE06 value comes from the same code and supercells as its levels, with no dispersion forces. The rev-vdW-DF2 value comes from single points in VASP on r²SCAN's structures and spins, at each charge within 0.5 eV of the lowest in r²SCAN. HSE06's and rev-vdW-DF2's formation energies haven't been checked against measurements.", "r²SCAN": {"program": "VASP, shifted towards our DFT code", "charge": 6, "energy_eV": 7.8}, "HSE06": {"program": "our DFT code", "charge": 6, "energy_eV": 7.03, "by_charge_with_fermi_level_at_valence_band_top_eV": {"+6": -11.25, "+2": 2.64, "0": 10.69, "−2": 20.09}}, "rev-vdW-DF2": {"program": "VASP, shifted towards our DFT code", "charge": 6, "energy_eV": 8.42}, "agreement": {"on_the_sign": "they agree", "spread_eV": 1.39}}, "explaining_quantities": {"about": "These are for the first supercell, and the charges that came out stable, except those whose energy is only an estimate. Each functional relaxes from the last one's structure, and stops once it's predicted to gain under 8 meV more (16 in r²SCAN, after its first step), so distances may be a few hundredths of an Å off its own minimum, or still the last one's. One k-point can split bonds that should be equal, by as much as 6% for a soft centre in a narrow gap, and so a splitting of that size doesn't show a real distortion. A guest's move off its site may be false too. Orbitals are Kohn–Sham ones at the supercell's one k-point, which misses the band edges, and count from that functional's own valence-band top with no correction for the cell's charge, so they aren't transition levels. The nearest atoms needn't all be bonded.", "host_band_edges_on_r²SCAN's_structure_with_the_mean_potentials_aligned": {"r²SCAN": {"valence_band_top_eV": 0.0, "conduction_band_bottom_eV": 4.9}, "HSE06": {"valence_band_top_eV": -0.73, "conduction_band_bottom_eV": 5.36}}, "host_static_permittivity_in_r²SCAN_principal_values": [19.2, 22.0, 23.7], "r²SCAN": {"moments_and_shares": "within VASP's atomic spheres", "nearest_atoms_of_the_replaced_atom_Å": {"Hf": [2.03, 2.13, 2.14], "O": [2.53]}, "by_charge": {"+6": {"nearest_atoms_Å": {"O": [1.79, 1.79, 1.79, 1.8]}, "largest_move_of_a_host_atom_Å": 2.46, "the_cell's_moment_μB": 0, "highest_filled_orbital": {"eV": -0.1, "percent_on_the_guest": 0}, "lowest_empty_orbital": {"eV": 4.6, "percent_on_the_guest": 0}}, "+2": {"nearest_atoms_Å": {"O": [1.74, 1.8, 2.43], "Hf": [2.48]}, "guest_off_its_site_Å": 1.09, "largest_move_of_a_host_atom_Å": 0.41, "the_cell's_moment_μB": 0, "highest_filled_orbital": {"eV": 2.23, "percent_on_the_guest": 26}, "lowest_empty_orbital": {"eV": 3.9, "percent_on_the_guest": 10}}, "+1": {"nearest_atoms_Å": {"O": [1.85, 1.88], "Hf": [2.5, 2.5]}, "guest_off_its_site_Å": 0.99, "largest_move_of_a_host_atom_Å": 0.37, "the_cell's_moment_μB": 1, "moment_on_the_guest_μB": 0.11, "highest_filled_orbital": {"eV": 2.91, "percent_on_the_guest": 14}, "lowest_empty_orbital": {"eV": 4.18, "percent_on_the_guest": 13}}, "0": {"nearest_atoms_Å": {"O": [1.82], "Hf": [2.47, 2.51, 2.55]}, "guest_off_its_site_Å": 0.84, "largest_move_of_a_host_atom_Å": 0.42, "the_cell's_moment_μB": 0, "highest_filled_orbital": {"eV": 2.64, "percent_on_the_guest": 24}, "lowest_empty_orbital": {"eV": 4.58, "percent_on_the_guest": 8}}, "-2": {"nearest_atoms_Å": {"Hf": [2.4, 2.49, 2.54, 2.73, 2.92, 2.93], "O": [2.62, 2.7, 2.73, 2.83, 2.85, 2.95]}, "guest_off_its_site_Å": 0.76, "largest_move_of_a_host_atom_Å": 0.41, "the_cell's_moment_μB": 0, "highest_filled_orbital": {"eV": 3.1, "percent_on_the_guest": 26}, "lowest_empty_orbital": {"eV": 4.95, "percent_on_the_guest": 0}}}}, "HSE06": {"moments_and_shares": "Hirshfeld's and Voronoi's, in our DFT code", "nearest_atoms_of_the_replaced_atom_Å": {"Hf": [2.03, 2.13, 2.14], "O": [2.52]}, "by_charge": {"+6": {"nearest_atoms_Å": {"O": [1.77, 1.79, 1.8]}, "guest_off_its_site_Å": 1.74, "largest_move_of_a_host_atom_Å": 2.44, "the_cell's_moment_μB": 0, "highest_filled_orbital": {"eV": -0.09, "percent_on_the_guest": 0}, "lowest_empty_orbital": {"eV": 5.78, "percent_on_the_guest": 0}}, "+2": {"nearest_atoms_Å": {"O": [1.72, 1.79, 2.43], "Hf": [2.49]}, "guest_off_its_site_Å": 1.1, "largest_move_of_a_host_atom_Å": 0.4, "the_cell's_moment_μB": 0, "highest_filled_orbital": {"eV": 2.69, "percent_on_the_guest": 38}, "lowest_empty_orbital": {"eV": 5.04, "percent_on_the_guest": 23}}, "0": {"nearest_atoms_Å": {"O": [1.81], "Hf": [2.47, 2.54, 2.56]}, "guest_off_its_site_Å": 0.86, "largest_move_of_a_host_atom_Å": 0.44, "the_cell's_moment_μB": 0, "highest_filled_orbital": {"eV": 3.11, "percent_on_the_guest": 36}, "lowest_empty_orbital": {"eV": 5.75, "percent_on_the_guest": 20}}, "-2": {"nearest_atoms_Å": {"Hf": [2.4, 2.49, 2.53, 2.72, 2.9, 2.9], "O": [2.59, 2.69, 2.73, 2.82, 2.83, 2.94]}, "guest_off_its_site_Å": 0.78, "largest_move_of_a_host_atom_Å": 0.42, "the_cell's_moment_μB": 0, "highest_filled_orbital": {"eV": 3.58, "percent_on_the_guest": 40}, "lowest_empty_orbital": {"eV": 6.12, "percent_on_the_guest": 2}}}}, "DD-RSH-CAM": {"moments_and_shares": "Hirshfeld's and Voronoi's, in our DFT code", "nearest_atoms_of_the_replaced_atom_Å": {"Hf": [2.03, 2.12, 2.14], "O": [2.52]}, "by_charge": {"+6": {"nearest_atoms_Å": {"O": [1.77, 1.77]}, "largest_move_of_a_host_atom_Å": 2.44, "the_cell's_moment_μB": 0, "highest_filled_orbital": {"eV": -0.1, "percent_on_the_guest": 0}, "lowest_empty_orbital": {"eV": 6.75, "percent_on_the_guest": 0}}, "+2": {"nearest_atoms_Å": {"O": [1.71, 2.45], "Hf": [2.49]}, "guest_off_its_site_Å": 1.12, "largest_move_of_a_host_atom_Å": 0.42, "the_cell's_moment_μB": 0, "highest_filled_orbital": {"eV": 3.08, "percent_on_the_guest": 38}, "lowest_empty_orbital": {"eV": 6.05, "percent_on_the_guest": 23}}, "0": {"nearest_atoms_Å": {"O": [1.79], "Hf": [2.49, 2.54, 2.57]}, "guest_off_its_site_Å": 0.88, "largest_move_of_a_host_atom_Å": 0.45, "the_cell's_moment_μB": 0, "highest_filled_orbital": {"eV": 3.53, "percent_on_the_guest": 37}, "lowest_empty_orbital": {"eV": 6.8, "percent_on_the_guest": 20}}, "-2": {"nearest_atoms_Å": {"Hf": [2.41, 2.5, 2.53, 2.74, 2.91, 2.92], "O": [2.6, 2.69, 2.73, 2.83, 2.84, 2.95]}, "guest_off_its_site_Å": 0.79, "largest_move_of_a_host_atom_Å": 0.42, "the_cell's_moment_μB": 0, "highest_filled_orbital": {"eV": 3.91, "percent_on_the_guest": 41}, "lowest_empty_orbital": {"eV": 7.12, "percent_on_the_guest": 2}}}}}, "structure": {"host": {"relaxed_in": "r²SCAN", "relaxed_by": "our DFT code", "cell": {"a": 5.246, "b": 5.03, "c": 5.059}, "sites": [["Hf", "4a", 0.0325, 0.2329, 0], ["O", "4a", 0.1329, 0.4299, 0.3604], ["O", "4a", 0.2322, 0.9611, 0.75]], "starting_structure": "a calculated one from the Materials Project"}, "defect_in_r²SCAN": {"supercell_vectors_Å": [[10.492, 0.0, 0.0], [5.246, -10.06, 0.0], [5.246, 0.0, -10.118]], "the_16_nearest_atoms_from_the_guest_by_charge_Å": {"+6": [["O", 0.09, -1.21, -1.3], ["O", 1.27, 0.93, -0.83], ["O", 1.28, -0.91, 0.86], ["O", -1.2, 0.99, -0.89], ["O", -1.18, -1.06, 0.83], ["O", -0.18, 1.28, 1.26], ["Hf", 0.38, -2.72, 0.14], ["Hf", -2.8, 0.01, 0.01], ["Hf", 0.42, 2.8, -0.13], ["Hf", 0.68, 0.09, -2.79], ["Hf", 0.64, 0.2, 2.8], ["O", 2.33, 1.11, 1.89], ["Hf", 3.18, 0.29, 0.26], ["O", -3.05, 1.09, 1.7], ["O", -1.4, -3.35, -0.78], ["O", -0.71, -1.09, 3.58]], "+2": [["O", -0.9, -1.31, -0.7], ["O", -1.46, 1.06, 0.0], ["O", 1.59, -1.67, -0.77], ["Hf", 0.44, -0.44, -2.4], ["Hf", 0.05, 2.53, 0.65], ["O", -1.25, -1.48, 1.8], ["O", -0.44, 1.38, 2.45], ["Hf", 2.74, -0.52, 0.6], ["Hf", -2.76, -0.52, 0.63], ["Hf", 0.07, -2.85, 0.58], ["Hf", 0.41, -0.43, 2.95], ["O", 1.51, -1.96, 1.83], ["O", -0.54, 1.25, -2.79], ["O", 2.18, 0.53, 2.35], ["O", 2.16, 0.55, -2.79], ["O", 1.61, 3.19, -0.7]], "+1": [["O", -1.58, 0.97, -0.11], ["O", -0.99, -1.41, -0.76], ["Hf", 0.39, -0.63, -2.38], ["Hf", 0.02, 2.43, 0.58], ["O", 1.58, -1.97, -0.86], ["O", -1.31, -1.64, 1.75], ["Hf", 2.63, -0.69, 0.51], ["O", -0.51, 1.23, 2.43], ["Hf", -2.78, -0.66, 0.54], ["Hf", 0.35, -0.58, 2.88], ["Hf", 0.03, -2.93, 0.5], ["O", -0.58, 1.08, -2.84], ["O", 1.47, -2.13, 1.78], ["O", 2.13, 0.36, 2.29], ["O", 1.58, 3.08, -0.76], ["O", 2.11, 0.38, -2.83]], "0": [["O", -1.15, -1.16, -0.8], ["Hf", -0.38, 2.4, 0.41], ["Hf", 0.14, -0.55, -2.45], ["Hf", 2.43, -0.71, 0.35], ["O", -2.22, 1.34, -0.31], ["O", 1.35, -2.03, -1.01], ["O", -1.55, -1.57, 1.62], ["Hf", 0.1, -0.51, 2.76], ["O", -0.79, 1.32, 2.42], ["Hf", -0.2, -2.84, 0.39], ["O", 1.88, 0.41, 2.16], ["O", 1.26, -2.13, 1.67], ["Hf", -2.95, -0.46, 0.39], ["O", -0.85, 1.13, -2.95], ["O", 3.13, 1.09, -0.37], ["O", 1.26, 3.13, -0.9]], "-2": [["Hf", -0.45, 2.34, 0.31], ["Hf", 2.35, -0.76, 0.28], ["Hf", -0.07, -0.71, -2.43], ["O", -1.5, -1.79, -1.19], ["O", 1.27, -2.11, -1.09], ["O", -2.37, 1.3, -0.41], ["Hf", 0.01, -0.62, 2.66], ["O", -0.86, 1.22, 2.4], ["O", -1.65, -1.75, 1.53], ["Hf", -0.34, -2.9, 0.23], ["Hf", -2.87, -0.59, 0.22], ["O", 1.16, -2.23, 1.54], ["O", 1.88, 0.21, 2.27], ["O", 3.11, 0.99, -0.45], ["O", -0.95, 1.01, -3.01], ["O", 1.17, 3.02, -1.01]]}}}, "notes": {"on all the methods": ["Charges from +6 to −2 were calculated, in a supercell of 96 atoms whose images lie 10.5 Å apart. There, at one mean-value k-point, away from Γ, VASP relaxed 261 defect structures with PBEsol, and then, with r²SCAN, the best at each charge that the defect held. A relaxation stops, often at its first step in the second functional, once it is predicted to gain under 4 meV more in the first or 8 meV in the second (16 after its first step), and that gain is counted. One that runs out of steps may have up to 50 meV left. The size correction (after Kumagai and Oba) uses a static permittivity of 19 to 24 by axis. Of the structures in PBEsol, 100 began from random distortions on the reported site, at charges of +6, +5, +4, +3, +2, +1, 0, −1 and −2. Where PBEsol left other forms near the best there, the lowest few were relaxed in r²SCAN too. Last, 18 in PBEsol began from the best structure of a nearby charge. That stage, with its finds carried to nearby charges, lowered the first supercell's own state by 0.33 eV at +6. Since the first supercell's size can decide between close structures, nine more of them, at charges of +6, +5, +4 and −2, were relaxed in r²SCAN in a larger one too. No clearly lower state came of that. Each of two sites of O had its own search through the charges. The numbers here are for the site O1, on which the defect costs least in r²SCAN, to within 0.05 eV, at a charge of 0.", "The levels on the other site are only for information, and are from r²SCAN's energies in the first supercell, counted from HSE06's valence-band top. On O2 it costs as much in mid-gap, and has (+6/+4) at 3.51 eV; (+4/+2) at 3.78 eV; (+2/0) at 4.20 eV; (0/−2) at 4.69 eV.", "Only the nearest neighbours are listed, so longer bonds may be left out.", "An element's sites are numbered in the order in which the structure lists them.", "Every value leaves out spin–orbit coupling, which in r²SCAN narrows the host's gap by 0.05 eV (1%).", "The host was relaxed with its symmetry kept. On a coarser k-mesh that both codes took, VASP's gap with the supercell's PAW files differs from our DFT code's in HSE06 by −0.092 eV (−1.5%), and in DD-RSH-CAM by −0.169 eV (−2.4%). The conduction-band bottom is set by our DFT code's gap, so depths below it from VASP's cells would change by as much against VASP's own.", "DD-RSH-CAM's share of exact exchange comes from the electronic permittivity in r²SCAN, and wasn't made self-consistent. Fitted to the screening in the random-phase approximation on r²SCAN's bands, its inverse range is 1.53 Å⁻¹.", "The search can still miss a lower structure. In 91 settled defects of a random sample, twelve further random starting structures at each charge that they held lowered the least energy at some Fermi level by over 0.1 eV in 11, in r²SCAN's first supercell. The median of those falls was 0.4 eV (17% of the gap), and the largest 1.9 eV. Counting unstable charges too, 27 of 424 states fell by over 0.1 eV. This record's values include no such further random structures.", "At a charge of +6, the stage with random starts replaced the search's earlier state, for a gain of under 0.5 eV. That earlier state may not have gone on to any larger supercell or hybrid, where it could be the lower. ", "To scale any error here, 0.1 eV is 1.6% of this crystal's gap in HSE06. The tests and other runs of ours that the methods' notes cite mostly used earlier builds of the programs."], "on r²SCAN": ["Aligned by the mean electrostatic potential, HSE06's valence-band top lies 0.73 eV below r²SCAN's, and its conduction-band bottom 0.46 eV above r²SCAN's, whose gap is 4.90 eV with the supercell's settings. Unless it is said below, a deep level stays put while those edges move, so its depth changes by that edge's shift.", "With r²SCAN, VASP also relaxed the states that are stable or nearly so in a larger supercell, of 192 atoms whose images lie 14.3 Å apart, and corrected them likewise. That changed their energies by +0.85 eV at +6, +0.54 eV at +5, +0.30 eV at +4, +0.08 eV at +3, +0.01 eV at +2, 0.00 eV at +1, −0.01 eV at 0, −0.02 eV at −1 and −0.02 eV at −2. The results include those changes, while the structures and the relaxation that follows a capture are the first cell's. Any other charge takes the change of the nearest one that was repeated. Counting from the valence-band top, the first cell alone gave (+6/+2) at 3.57 eV; (+2/+1) at 3.93 eV; (+1/0) at 3.93 eV; (0/−2) at 4.59 eV. A still larger cell might move (+6/+2) and the formation energy by up to as much again, either way.", "The level (+6/+2) takes more than one electron at once (negative U), and there the charge +5 lies 0.25 eV higher, +4 lies 0.00 eV higher and +3 lies 0.31 eV higher. The level (0/−2) takes more than one electron at once, but there the charge −1 lies 0.05 eV higher, so near that a negative U isn't shown.", "At a charge of −2, it has 5 Hf at 2.40 to 2.92 Å and 5 O at 2.62 to 2.85 Å, where O had 3 Hf at 2.03 to 2.14 Å and 4 O at 2.52 to 2.97 Å, and lies 0.8 Å off the site. At a charge of 0, it has 1 O at 1.82 Å, where O had 3 Hf at 2.03 to 2.14 Å (of which 3 Hf are now 2.47 to 2.55 Å away), and lies 0.8 Å off the site. At a charge of +1, with one unpaired electron and 44% of the atoms' spin on one Hf, it has 2 O at 1.85 to 1.88 Å, where O had 3 Hf at 2.03 to 2.14 Å (of which 3 Hf are now 2.50 to 2.77 Å away), and lies 1.0 Å off the site. At a charge of +2, it has 2 O at 1.74 to 1.80 Å, where O had 3 Hf at 2.03 to 2.14 Å (of which 3 Hf are now 2.48 to 2.85 Å away), and lies 1.1 Å off the site.", "At a charge of +4 it or the atoms near it can rearrange, but the best such structure that was found misses being stable by 0.00 eV where it comes nearest: it has 4 O at 1.70 to 1.86 Å, where O had 3 Hf at 2.03 to 2.14 Å (of which 3 Hf are now 2.42 to 3.87 Å away), and lies 1.7 Å off the site.", "At a charge of +2 the defect can capture a hole from the valence-band top, which frees 3.05 eV. The atoms then move, by 5.2 amu^½ Å in mass-weighted distance, and give 0.98 eV to phonons, so the emission peaks at 2.06 eV. Of that relaxation, 0.36 eV is the correction for the cell's size, mostly for the ions' polarisation beyond it. The motion and its forces are only those within the cell. By the forces that set off that motion, the phonons' mean energy is 62 meV. That makes the band 0.58 eV wide at half its height in the cold, and 0.64 eV at 300 K. The two states' parabolas cross 1.1 eV up, which is the classical barrier to capture without light. Any error in HSE06's gap passes into these energies. This capture is at the level (+3/+2), 3.05 eV above the valence-band top and 3.04 eV below the conduction-band bottom. That isn't among the levels above, since the state at a charge of +3 misses being stable by 0.31 eV where it comes nearest. In that state, with one unpaired electron and 54% of the atoms' spin on two Hf and one Si, it has 3 O at 1.72 to 1.91 Å, where O had 3 Hf at 2.03 to 2.14 Å (of which 3 Hf are now 2.63 to 3.02 Å away), and lies 1.5 Å off the site. Stiff modes rule the phonons' mean energy, and far softer ones the atoms' motion, so that Huang–Rhys factor can't be trusted. The hole is taken from its band's edge, though by this method it first traps itself in this crystal, by 0.57 eV, which would lower the zero-phonon line by as much. In our tests of an earlier version of this method in GaN, emission peaks were 0.15 to 0.9 eV too low, or 4 to 26% of its gap.", "At a charge of +6 the correction for the cell's size is 2.8 eV. It takes the charge as a point, and hasn't been tested here at so high a charge, so what rests on that state is less sure than usual.", "O₂ is taken as no richer than at 1000 K and 1 bar, and all else is at 0 K. With the Fermi level less than 2.54 eV above the valence-band top its energy is below zero, so it would form until it had pushed the Fermi level back.", "The size correction reaches 2.8 eV in the first supercell, so the energy at a charge of +6, +5 and +4 is less sure. The charge +1 is stable by only 0.01 eV, which is within this method's error, so it may not be stable at all. HSE06 often makes so wide a gap too narrow, by a few tenths of an eV or, in the widest, by over 2 eV, so levels may lie further from one edge or both than is given, and one just inside the true gap may be missed. The edges' error also passes into the formation energies of charged states, and of those with a shallow or localised carrier.", "The chemical potentials rest on energies at 0 K in r²SCAN, by our DFT code, of the elements, the host and any competing phases, each relaxed within its symmetry and searched for lower magnetic states in small cells. Those phases were picked from lists of known and predicted crystals by earlier calculations and learned potentials' estimates, so one may have been missed. Unmeasured cells that seem to be only the host with a little of the guest weren't counted."], "on HSE06": ["Our DFT code then relaxed the perfect cell and nine of the defect's structures in HSE06, on the same lattice. The perfect cell's atoms moved by up to 0.01 Å, which gained 0.01 eV, and the defect's structures were given the same moves beforehand. The valence-band top and the gap of 6.09 eV are HSE06's by our DFT code for the crystal's own cell, whose atoms were relaxed likewise, but on a k-mesh and with its symmetry kept. That widened the gap by 0.01 eV.", "At each structure's end our DFT code searched for a lower electronic state, with the net spin free. The atoms were held in that search, so it can miss a state that is lower only once they have moved. For the states that count it found none more than 0.03 eV lower.", "With r²SCAN, VASP also relaxed the states that are stable or nearly so in a larger supercell, of 192 atoms whose images lie 14.3 Å apart, and corrected them likewise. That changed their energies by +0.85 eV at +6, +0.54 eV at +5, +0.30 eV at +4, +0.08 eV at +3, +0.01 eV at +2, 0.00 eV at +1, −0.01 eV at 0, −0.02 eV at −1 and −0.02 eV at −2. HSE06 wasn't run in that cell, and its energies at those charges are given the same changes. A still larger cell might move a level by up to as much again, either way. Any other charge takes the change of the nearest one that was repeated.", "As the Fermi level rises through the gap, the defect's charge goes from +6 to +2, then 0, then −2. (+6/+2) lies 3.47 eV above the valence-band top and 2.62 eV below the conduction-band bottom. It takes more than one electron at once (negative U), and there the charge +5 lies 0.20 eV higher, +4 lies 0.05 eV higher and +3 lies 0.33 eV higher. (+2/0) lies 4.02 eV above the valence-band top and 2.07 eV below the conduction-band bottom. It takes more than one electron at once, but there the charge +1 lies 0.05 eV higher, so near that a negative U isn't shown. (0/−2) lies 4.70 eV above the valence-band top and 1.39 eV below the conduction-band bottom. It takes more than one electron at once (negative U), and there the charge −1 lies 0.14 eV higher.", "Counting from the valence-band top, the study from r²SCAN's energies, in HSE06's gap of 6.08 eV on r²SCAN's structure, has (+6/+2) at 3.36 eV; (+2/+1) at 3.91 eV; (+1/0) at 3.92 eV; (0/−2) at 4.59 eV.", "At a charge of −2, it has 6 Hf at 2.40 to 2.90 Å and 5 O at 2.59 to 2.83 Å, where O had 3 Hf at 2.03 to 2.14 Å and 3 O at 2.52 to 2.98 Å, and lies 0.8 Å off the site. At a charge of 0, it has 1 O at 1.81 Å, where O had 3 Hf at 2.03 to 2.14 Å (of which 3 Hf are now 2.47 to 2.56 Å away), and lies 0.9 Å off the site. At a charge of +2, it has 2 O at 1.72 to 1.79 Å, where O had 3 Hf at 2.03 to 2.14 Å (of which 3 Hf are now 2.49 to 2.84 Å away), and lies 1.1 Å off the site.", "At a charge of +4 it can rearrange, but the best such structure that was found misses being stable by 0.05 eV where it comes nearest: it has 4 O at 1.68 to 1.85 Å, where O had 3 Hf at 2.03 to 2.14 Å (of which 3 Hf are now 2.43 to 3.86 Å away), and lies 1.7 Å off the site.", "The defect's own relaxation in HSE06 gained 0.03 eV at +6, 0.02 eV at +5, 0.03 eV at +4, 0.04 eV at +3, 0.03 eV at +2, 0.03 eV at +1, 0.03 eV at 0, 0.02 eV at −1 and 0.02 eV at −2.", "The following capture's numbers are only for information, and aren't settled, since one of its two states isn't counted as stable. At a charge of +2 the defect can capture a hole from the valence-band top, which frees 3.15 eV. The atoms then move, by 5.1 amu^½ Å in mass-weighted distance, and give 1.09 eV to phonons, so the emission peaks at 2.05 eV. Of that relaxation, 0.37 eV is the correction for the cell's size, mostly for the ions' polarisation beyond it. The motion and its forces are only those within the cell. By the forces that set off that motion, the phonons' mean energy is 60 meV, and so the Huang–Rhys factor is 18. That makes the band 0.61 eV wide at half its height in the cold, and 0.67 eV at 300 K. The two states' parabolas cross 0.96 eV up, which is the classical barrier to capture without light. Any error in HSE06's gap passes into these energies. This capture is at the level (+3/+2), 3.15 eV above the valence-band top and 2.95 eV below the conduction-band bottom. That isn't among the levels above, since the state at a charge of +3 misses being stable by 0.33 eV where it comes nearest. In that state, with one unpaired electron and 45% of the atoms' spin on one Si and one Hf, it has 3 O at 1.70 to 1.89 Å, where O had 3 Hf at 2.03 to 2.14 Å (of which 3 Hf are now 2.64 to 3.01 Å away), and lies 1.5 Å off the site.", "At a charge of +6 the correction for the cell's size is 2.2 eV. It takes the charge as a point, and hasn't been tested here at so high a charge, so what rests on that state is less sure than usual.", "HSE06 often makes so wide a gap too narrow, by a few tenths of an eV or, in the widest, by over 2 eV, so levels may lie further from one edge or both than is given, and one just inside the true gap may be missed."], "on DD-RSH-CAM": ["Our DFT code then relaxed the perfect cell and nine of the defect's structures in DD-RSH-CAM, on the same lattice. The perfect cell's atoms moved by up to 0.01 Å, which gained 0.03 eV, and the defect's structures were given the same moves beforehand. The valence-band top and the gap of 7.12 eV are DD-RSH-CAM's by our DFT code for the crystal's own cell, whose atoms were relaxed likewise, but on a k-mesh and with its symmetry kept. That widened the gap by 0.03 eV. DD-RSH-CAM's share of exact exchange falls from 100% at short range to 21% at long range, which is the inverse of the crystal's electronic permittivity, and is half way between at 0.3 Å. Where a band edge is made of d levels whose shell isn't full, DD-RSH-CAM's gap can be far too wide: by 1 to 3 eV in the monoxides from MnO to NiO (Liu et al., 2020, J. Phys.: Condens. Matter 32, 015502). In our tests it is 0.7 eV too wide in TiO₂, whose shell is empty, and in LiCoO₂, whose cobalt has no moment, it is 6.5 eV where HSE06 gives 4.2.", "At each structure's end our DFT code searched for a lower electronic state, with the net spin free. The atoms were held in that search, so it can miss a state that is lower only once they have moved. For the states that count it found none more than 0.03 eV lower.", "With r²SCAN, VASP also relaxed the states that are stable or nearly so in a larger supercell, of 192 atoms whose images lie 14.3 Å apart, and corrected them likewise. That changed their energies by +0.85 eV at +6, +0.54 eV at +5, +0.30 eV at +4, +0.08 eV at +3, +0.01 eV at +2, 0.00 eV at +1, −0.01 eV at 0, −0.02 eV at −1 and −0.02 eV at −2. DD-RSH-CAM wasn't run in that cell, and its energies at those charges are given the same changes. A still larger cell might move a level by up to as much again, either way. Any other charge takes the change of the nearest one that was repeated.", "As the Fermi level rises through the gap, the defect's charge goes from +6 to +2, then 0, then −2. (+6/+2) lies 4.23 eV above the valence-band top and 2.90 eV below the conduction-band bottom. It takes more than one electron at once (negative U), and there the charge +5 lies 0.09 eV higher, +4 lies 0.06 eV higher and +3 lies 0.32 eV higher. (+2/0) lies 4.75 eV above the valence-band top and 2.37 eV below the conduction-band bottom. It takes more than one electron at once (negative U), and there the charge −1 lies 0.14 eV higher.", "Counting from the valence-band top, the study from r²SCAN's energies, in HSE06's gap of 6.1 eV, has (+6/+2) at 3.36 eV; (+2/+1) at 3.91 eV; (+1/0) at 3.92 eV; (0/−2) at 4.59 eV. That puts (+6/+2) 2.72 eV, (+2/+1) 2.17 eV, (+1/0) 2.16 eV and (0/−2) 1.49 eV below HSE06's conduction-band bottom.", "At a charge of −2, it has 6 Hf at 2.41 to 2.92 Å and 5 O at 2.60 to 2.84 Å, where O had 3 Hf at 2.03 to 2.14 Å and 3 O at 2.52 to 2.98 Å, and lies 0.8 Å off the site. At a charge of 0, it has 1 O at 1.79 Å, where O had 3 Hf at 2.03 to 2.14 Å (of which 3 Hf are now 2.49 to 2.57 Å away), and lies 0.9 Å off the site.", "At a charge of +4 it can rearrange, but the best such structure that was found misses being stable by 0.06 eV where it comes nearest: it has 4 O at 1.66 to 1.83 Å, where O had 3 Hf at 2.03 to 2.14 Å (of which 3 Hf are now 2.43 to 3.88 Å away), and lies 1.7 Å off the site.", "The defect's own relaxation in DD-RSH-CAM gained 0.06 eV at +6, 0.06 eV at +5, 0.05 eV at +4, 0.09 eV at +3, 0.04 eV at +2, 0.04 eV at +1, 0.04 eV at 0, 0.03 eV at −1 and 0.01 eV at −2.", "The following capture's numbers are only for information, and aren't settled, since one of its two states isn't counted as stable. At a charge of +2 the defect can capture a hole from the valence-band top, which frees 3.90 eV. The atoms then move, by 5.6 amu^½ Å in mass-weighted distance, and give 1.17 eV to phonons, so the emission peaks at 2.73 eV. Of that relaxation, 0.39 eV is the correction for the cell's size, mostly for the ions' polarisation beyond it. The motion and its forces are only those within the cell. By the forces that set off that motion, the phonons' mean energy is 61 meV, and so the Huang–Rhys factor is 19. That makes the band 0.63 eV wide at half its height in the cold, and 0.69 eV at 300 K. The two states' parabolas cross 1.6 eV up, which is the classical barrier to capture without light. Any error in DD-RSH-CAM's gap passes into these energies. This capture is at the level (+3/+2), 3.90 eV above the valence-band top and 3.22 eV below the conduction-band bottom. That isn't among the levels above, since the state at a charge of +3 misses being stable by 0.32 eV where it comes nearest. In that state, with one unpaired electron and 48% of the atoms' spin on one Hf and one Si, it has 3 O at 1.68 to 1.79 Å, where O had 3 Hf at 2.03 to 2.14 Å (of which 3 Hf are now 2.65 to 3.05 Å away), and lies 1.5 Å off the site.", "At a charge of +6 the correction for the cell's size is 2.3 eV. It takes the charge as a point, and hasn't been tested here at so high a charge, so what rests on that state is less sure than usual."]}, "run_times": ["HSE06 single point, with a search for lower states, in our DFT code, 2 runs (96 atoms): 877 to 2,494 s each on 8 vCPUs (AMD EPYC, Intel Xeon).", "HSE06 relaxation, with a search for lower states, in our DFT code, 10 runs (96 atoms): 593 to 3,175 s each on 8 vCPUs (AMD EPYC, Intel Xeon).", "HSE06 band edges of the host in our DFT code (12 atoms): 23 s on 16 vCPUs (AMD EPYC).", "HSE06 relaxation of the host's own cell in our DFT code (12 atoms): 108 s on 8 vCPUs (Intel Xeon).", "HSE06 band edges of the host in our DFT code (12 atoms): 85 s on 8 vCPUs (Intel Xeon).", "DD-RSH-CAM single point, with a search for lower states, in our DFT code, 2 runs (96 atoms): 1,168 to 1,923 s each on 8 vCPUs (AMD EPYC, Intel Xeon).", "DD-RSH-CAM relaxation, with a search for lower states, in our DFT code, 10 runs (96 atoms): 1,048 to 10,434 s each on 8 vCPUs (AMD EPYC, Intel Xeon).", "DD-RSH-CAM band edges of the host in our DFT code (12 atoms): 36 s on 16 vCPUs (AMD EPYC).", "DD-RSH-CAM relaxation of the host's own cell in our DFT code (12 atoms): 129 s on 8 vCPUs (AMD EPYC).", "DD-RSH-CAM band edges of the host in our DFT code (12 atoms): 186 s on 8 vCPUs (Intel Xeon).", "HSE06 single point of a reference in our DFT code, 2 runs (2 atoms): 10 to 11 s each on 8 vCPUs (AMD EPYC).", "r²SCAN single point, with a search for lower states, in our DFT code, 6 runs (96 atoms): 124 to 548 s each on 8 vCPUs (AMD EPYC, Intel Xeon).", "r²SCAN single point of a reference in our DFT code, 2 runs (2 atoms): 3 to 9 s each on 8 vCPUs (AMD EPYC).", "G₀W₀ of the host in our DFT code (12 atoms): 14 s on 16 vCPUs (AMD EPYC).", "G₀W₀ of a doped supercell in our DFT code, 5 runs (96 atoms): 291 to 362 s each on 16 vCPUs (Intel Xeon)."]}